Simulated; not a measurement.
{"formula": "FrK2H3", "space_group": "P-3m1", "property": "refractive index and optical absorption", "method": {"name": "r²SCAN+rVV10 by independent particles, moved to HSE06's gap, without excitons, local fields, phonons or spin–orbit coupling", "program": "dft", "known_error": "In our tests on 54 crystals with direct gaps over 1.2 eV, it missed the refractive index measured below the gap by 3% on average, while Abbe numbers were about a quarter too high, and absorption near the edge was often only half the measured."}, "notes": ["The onsets share the error of HSE06's gap. In our tests on 150 semiconductors to which it gave 1 to 4 eV, HSE06 missed the measured gap by 0.3 eV on average, and was up to about 1 eV too narrow in ionic ones.", "The remaining notes are on the crystal's structure and ground state.", "Nearly all the compounds of Fr from which the hull is built are copies of like elements' compounds, so a missing competing phase is likelier than usual.", "The gap in r²SCAN+rVV10 is typically 20 to 30% too narrow, by our tests."], "structure": {"cell": {"a": 4.143, "c": 10.304}, "sites": [["Fr", "1a", 0, 0, 0], ["K", "2d", "1/3", "2/3", 0.3472], ["H", "1b", 0, 0, 0.5], ["H", "2d", "1/3", "2/3", 0.8031]], "relaxed_in": "r²SCAN+rVV10", "starting_structure": "a guess, made by putting other elements into another crystal's structure, with its cell estimated from like compounds, by learned potentials and a fit to DFT's volumes"}, "values": {"refractive_index_at_long_wavelengths": 1.7, "electronic_permittivity": 2.87, "refractive_index_at_589_nm": 1.76, "refractive_index_at_589_nm_by_polarisation": {"across c": 1.75, "along c": 1.76}, "birefringence_at_long_wavelengths": 0.007, "birefringence_at_589_nm": 0.011, "abbe_number": 14, "onset_of_direct_absorption_at_1_per_μm_eV": 3.34, "onset_above_band_gap_eV": 0.08, "onset_of_direct_absorption_at_10_per_μm_eV": 4.09, "direct_absorption_at_589_nm_per_μm": 0, "efficiency_of_an_ideal_solar_cell_0.5_μm_thick_by_direct_absorption_percent": 2.1}, "ground_state": {"method": "r²SCAN+rVV10", "program": "dft", "energy_above_hull_meV_per_atom": 19, "magnetic_order": "none"}, "notes_on_the_results": {"notes": ["Every transition is moved up by 0.58 eV, which makes the least direct gap 3.26 eV, as in HSE06. That is also its band gap.", "The transition across r²SCAN+rVV10's least direct gap, at A, is allowed: its Kane energy 2|p|²/m is 1.53 eV, as a mean over polarisations (0.00 across c and 4.6 along c).", "Some polarisation reaches 1 per μm at 3.27 eV, and at 3.42 eV all of them do, a spread of 0.15 eV. By axis, it is first reached at 3.42 eV across c and 3.27 eV along c.", "Up to 10 eV, the mean ε₂, smoothed by 0.1 eV, has a peak of 3.5 at 5.8 eV."]}, "run_times": {"this_property": ["HSE06 single point (6 atoms, 72 k-points): 11 s on 16 vCPUs (Intel Xeon).", "r²SCAN+rVV10 single point with independent-particle optics, 2 runs (6 atoms, 144 k-points): 17 s (1 k-point for the optics, 13 empty bands) and 67 s (29 empty bands, k·p interpolation between the k-points) on 4 vCPUs (Intel Xeon).", "Together these used 8.5 vCPU-minutes."]}}